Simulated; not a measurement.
{"formula": "MgTi3V5O16", "space_group": "P1", "property": "relaxed structure and formation energy", "method": {"name": "r²SCAN+U (U = 1.4 eV on Ti and 1 eV on V)", "program": "dft", "known_error": "On oxides and halides with a U in our tests, it missed measured formation enthalpies by 0.03 eV per atom and volumes by 1% on average. Its competing phases and elements may have used any of our builds. Put on one zero, their energies agreed within 0.13 meV per atom in nine of ten, but about one magnetic run in fifty ended in another state."}, "notes": ["A learned potential took the relaxation's first steps, and DFT finished it. No distortion of lower symmetry was looked for, except any that an order of spins or orbitals brings, so the crystal may be unstable against one.", "The hull is built from a list of measured and predicted phases of these elements, in the same method. Most of those were relaxed by a learned potential and then loosely by DFT, which in a few left the potential's cell as it was.", "The energies of the metals with a U, and of O₂, F₂ and Cl₂, each have a shift that is fitted to measured formation enthalpies.", "A label such as Ti1 counts that element's sites, in the structure's order.", "The formation energy is relative to hcp Mg, Ti's fitted energy, V's fitted energy and O₂'s fitted energy.", "In our tests on oxides, the gap in r²SCAN with a U missed measured ones by 0.5 eV on average, and was about as often too wide as too narrow.", "r²SCAN+U can choose the wrong magnetic order, or give one to a crystal that really has none."], "caution": "Some of these results are doubtful; see the notes after them.", "values": {"formation_energy_eV_per_atom": -2.737, "energy_above_hull_meV_per_atom": 106, "band_gap_eV": 0.32, "gap_is_direct": false, "least_direct_gap_eV": 0.6, "density_g_per_cm3": 4.17, "volume_Å3_per_atom": 10.81, "magnetic_order": "ferromagnetic", "kind_of_order_is_decided_in_this_method": true, "net_moment_μB_per_formula_unit": 7.0, "dimensions_of_bonding": 3, "is_polar": true, "nearest_neighbours_Å": {"V–O": 1.79, "Ti–O": 1.83, "Mg–O": 1.97}, "neighbours": {"Mg": "6 O at 1.97 to 2.28 Å [MgO₆ octahedron, uneven bonds, angles 78 to 113°]", "Ti1": "6 O at 1.83 to 2.23 Å [TiO₆ octahedron, uneven bonds, angles 77 to 116°]", "Ti2 and Ti3": "6 O at 1.87 to 2.14 Å [TiO₆ octahedron, uneven bonds, angles 76 to 104°]", "V1, V3 and V5": "6 O at 1.79 to 2.10 Å [VO₆ octahedron, uneven bonds, angles 77 to 104°]", "V2 and V4": "6 O at 1.96 to 2.09 Å [VO₆ octahedron, angles 78 to 102°]", "O1 and O10": "1 V at 1.90 to 1.99 Å and 2 Ti at 1.87 to 2.14 Å", "O2, O4, O9, O12 and O16": "1 Ti at 1.83 to 1.91 Å and 2 V at 1.93 to 2.10 Å", "O3": "2 Ti at 1.96 and 1.98 Å, 1 V at 2.08 Å and 1 Mg at 2.10 Å", "O5, O11 and O14": "2 V at 1.96 to 2.03 Å, 1 Mg at 1.97 to 2.01 Å and 1 Ti at 2.02 to 2.08 Å", "O6": "2 V at 1.81 and 2.09 Å, 1 Mg at 2.23 Å and 1 Ti at 2.23 Å", "O7": "3 V (1 at 1.90, 1 at 1.93 and 1 at 2.01 Å)", "O8": "2 Ti at 1.89 and 1.91 Å and 1 V at 2.01 Å", "O13": "3 V (1 at 1.79, 1 at 2.05 and 1 at 2.07 Å)", "O15": "2 V at 1.86 and 2.01 Å, 1 Ti at 2.21 Å and 1 Mg at 2.28 Å"}, "shortest_distances_of_other_pairs_Å": {"Mg–Ti": 2.86, "Ti–Ti": 2.87, "Ti–V": 2.88, "V–V": 2.88, "Mg–V": 2.99}, "lowest_mixture_of_other_formulas": [{"formula": "V3O5", "space_group": "P-1", "share_of_atoms": 0.373, "formation_energy_eV_per_atom": -2.519, "structure_is_from": "the Materials Project"}, {"formula": "TiO2", "space_group": "I4_1/amd", "share_of_atoms": 0.36, "formation_energy_eV_per_atom": -3.301, "structure_is_from": "the Materials Project"}, {"formula": "Mg3V2O8", "space_group": "Cmce", "share_of_atoms": 0.173, "formation_energy_eV_per_atom": -2.774, "structure_is_from": "the Materials Project"}, {"formula": "V5O9", "space_group": "P-1", "share_of_atoms": 0.093, "formation_energy_eV_per_atom": -2.498}], "energy_above_that_mixture_meV_per_atom": 106}, "structure": {"cell": {"a": 5.813, "b": 5.831, "c": 9.103, "alpha": 87.28, "beta": 86.78, "gamma": 61.32}, "sites": [["Mg", "1a", 0.002, -0.0009, -0.0014], ["Ti", "1a", 0.0241, 0.0286, 0.6836], ["Ti", "1a", 0.3781, 0.8358, 0.2385], ["Ti", "1a", 0.8442, 0.3388, 0.255], ["V", "1a", 0.035, 0.5224, 0.7454], ["V", "1a", 0.342, 0.3464, 0.2359], ["V", "1a", 0.518, 0.0344, 0.7467], ["V", "1a", 0.5283, 0.5228, 0.9612], ["V", "1a", 0.8347, 0.8321, 0.4594], ["O", "1a", 0.0062, 0.0002, 0.355], ["O", "1a", 0.1468, 0.7058, 0.6006], ["O", "1a", 0.1695, 0.1639, 0.1295], ["O", "1a", 0.208, 0.2092, 0.6268], ["O", "1a", 0.2289, 0.6647, 0.1026], ["O", "1a", 0.3468, 0.8772, 0.842], ["O", "1a", 0.3617, 0.3692, 0.8389], ["O", "1a", 0.5071, 0.5141, 0.3482], ["O", "1a", 0.5228, 0.0039, 0.3443], ["O", "1a", 0.6676, 0.6601, 0.1091], ["O", "1a", 0.674, 0.2218, 0.11], ["O", "1a", 0.7058, 0.1481, 0.6008], ["O", "1a", 0.7135, 0.7173, 0.6147], ["O", "1a", 0.8682, 0.873, 0.8391], ["O", "1a", 0.8679, 0.3514, 0.8413], ["O", "1a", 0.9968, 0.5205, 0.3441]], "relaxed_in": "r²SCAN+U (U = 1.4 eV on Ti and 1 eV on V)", "before_relaxation": {"source": "a calculated one from the Alexandria database", "space_group": "P1", "cell": {"a": 5.893, "b": 5.912, "c": 9.277, "alpha": 87.81, "beta": 87.45, "gamma": 61.3}, "sites": [["Mg", "1a", 0, 0, 0], ["Ti", "1a", 0.0245, 0.0259, 0.687], ["Ti", "1a", 0.3918, 0.8332, 0.2319], ["Ti", "1a", 0.848, 0.3328, 0.2585], ["V", "1a", 0.0312, 0.5219, 0.7434], ["V", "1a", 0.3416, 0.3507, 0.2353], ["V", "1a", 0.5187, 0.0313, 0.7445], ["V", "1a", 0.5272, 0.5231, 0.9595], ["V", "1a", 0.8366, 0.836, 0.4582], ["O", "1a", 0.0005, 0.0043, 0.3559], ["O", "1a", 0.1465, 0.7072, 0.6019], ["O", "1a", 0.1681, 0.164, 0.1323], ["O", "1a", 0.2034, 0.2056, 0.6265], ["O", "1a", 0.2289, 0.6692, 0.1029], ["O", "1a", 0.3433, 0.8777, 0.8411], ["O", "1a", 0.3611, 0.3666, 0.8374], ["O", "1a", 0.5109, 0.5197, 0.3456], ["O", "1a", 0.5227, 0.0063, 0.3439], ["O", "1a", 0.6708, 0.6641, 0.1083], ["O", "1a", 0.6753, 0.2251, 0.1107], ["O", "1a", 0.7064, 0.1473, 0.603], ["O", "1a", 0.714, 0.7165, 0.6151], ["O", "1a", 0.8671, 0.871, 0.8397], ["O", "1a", 0.87, 0.3498, 0.8415], ["O", "1a", 0.9958, 0.5204, 0.3447]]}}, "notes_on_the_results": {"notes": ["Through its 6 O, Mg shares a face with 1 Ti, edges with 2 Ti and 2 V, and corners with 7 V. Through its 6 O, Ti1 shares a face with 1 Mg, edges with 5 V, and corners with 2 V. Through their 6 O, Ti2 and Ti3 each share edges with 1 Mg, 2 Ti and 3 V, and corners with 2 V. Through its 6 O, each V shares edges with 0 to 2 Mg, 1 to 4 Ti and 1 to 3 V, and corners with 0 to 3 Mg, 0 to 4 Ti and 2 to 4 V (V–O–V 125 to 135°).", "The TiO₂ in the mixture lies 8 meV per atom below its usual form, which is in space group P4_2/mnm (COD 9001681).", "No other structure of this formula was found to lie lower.", "Occupations of the d shells' natural orbitals, out of 1 for each spin, with U = 1.4 eV on Ti and 1 eV on V: Ti1, majority 0.30, 0.29, 0.23, 0.17, 0.16 and minority 0.29, 0.28, 0.21, 0.16, 0.15; Ti2, majority 0.30 × 2, 0.19, 0.17 × 2 and minority 0.30, 0.29, 0.18, 0.16, 0.15; Ti3, majority 0.31, 0.29, 0.20, 0.17, 0.16 and minority 0.30, 0.28, 0.17, 0.15 × 2; V1, majority 0.97, 0.37, 0.34, 0.28, 0.20 and minority 0.30, 0.27, 0.17, 0.15, 0.10. Other sites are left out.", "The electrons with a U may settle in several states, and this is the lowest that a search found in this cell.", "The band gap is indirect, from the zone-boundary point k = (0.5, 0, 0.5) to the zone-boundary point k = (0, 0, 0.5). Both edges of the gap belong to the majority spin. The least direct gap within one spin lies at the zone-boundary point k = (0.5, 0, 0.5). Here k is in the reciprocal axes of the conventional cell."]}, "run_times": {"relaxation_and_ground_state": ["The learned potential PET-OMat, first guess at the structure, which DFT may not use (25 atoms): 14 s on 4 vCPUs (AMD EPYC).", "r²SCAN+U single point, 55 runs: from 19 s (25 atoms, 24 k-points, spin-polarised, light settings) to 2.8 min (25 atoms, 192 k-points, spin-polarised) on 16 vCPUs, summing to 65 min.", "r²SCAN+U search for the lowest filling of the orbitals, 2 runs (25 atoms, 12 k-points, spin-polarised, light settings): 69 s to 3.6 min each on 4 vCPUs (Intel Xeon).", "r²SCAN+U relaxation, 8 runs (spin-polarised): from 86 s (25 atoms, 168 k-points, 2 steps) to 16 min (50 atoms, 84 k-points, 7 steps) on 16 vCPUs, summing to 38 min.", "r²SCAN+U single point with band energies, 2 runs (25 atoms, 168 k-points, spin-polarised): 97 s (bands at 96 k-points) and 2.4 min (bands at 260 k-points) on 16 vCPUs (Intel Xeon).", "Together these used 29 vCPU-hours."]}}